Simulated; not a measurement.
{"formula": "Sc", "space_group": "P6_3/mmc", "property": "altermagnetism and spin splitting", "method": {"name": "r²SCAN", "program": "dft", "known_error": "Its classing of a given order agreed with a second analysis for all 137 antiferromagnets in our tests, so it is as sure as the calculated order and structure."}, "notes": ["The remaining notes are on the crystal's structure and ground state.", "A crystal with this formula and space group has been made, but this one began from another, predicted structure, and needn't have the same arrangement of atoms.", "r²SCAN can give a metal moments that are too large, or that the real one lacks, and can choose the wrong order."], "values": {"is_altermagnet": false, "largest_spin_moment_within_a_sphere_μB": 0.48}, "structure": {"cell": {"a": 3.28, "c": 10.751}, "sites": [["Sc", "2a", 0, 0, 0], ["Sc", "2c", "1/3", "2/3", 0.25]], "relaxed_in": "r²SCAN", "starting_structure": "a calculated one from the Alexandria database"}, "ground_state": {"method": "r²SCAN", "program": "dft", "energy_above_hull_meV_per_atom": 34, "magnetic_order": "antiferromagnetic"}, "notes_on_the_results": {"notes": ["In the calculated order, spins are parallel out to 5.68 Å, and opposed in all of the Sc2–Sc2 pairs at 5.70 Å and in none at 6.56 Å. An element's sites are numbered as they come in the structure. The real crystal's pattern can be another.", "It isn't an altermagnet, since an inversion takes one spin's atoms to the other's, which makes the two spins' bands the same at every k-point. None of the orders that were searched is one.", "The remaining notes are on the crystal's structure and ground state.", "Another structure of this formula, a measured one (COD 9011704) in space group P6_3/mmc too but with its atoms arranged differently, lies 34 meV per atom below the crystal."]}}